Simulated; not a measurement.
{"formula": "Bi4Ta2O11", "space_group": "P-1", "property": "lattice thermal conductivity", "of": {"temperature_K": 600}, "method": {"name": "the phonons' Boltzmann equation with three-phonon, four-phonon and isotope scattering, and wave-like tunnelling between branches, on forces from r²SCAN", "program": "The DFT code, phono3py 4.13 and FourPhonon 1.3, with our own scripts for the force constants", "known_error": "In our tests near 300 K, some in PBEsol, crystals that were too anharmonic for this method or had imaginary modes came out at 0.3 to 4 times the measured value."}, "notes": ["The crystal is taken as perfectly ordered, and any mixing of its elements on one kind of site, as in a solid solution, would usually lower the conductivity, and greatly if their masses differ widely.", "An element's sites are numbered in the order in which the structure lists them.", "Wavevectors q are in the reciprocal axes of the conventional cell.", "The vibrations are calculated without spin–orbit coupling, which can shift them with such heavy atoms.", "The remaining notes are on the crystal's structure and ground state.", "With spin–orbit coupling a gap in r²SCAN is usually too narrow, so it needn't be nearer the real one than the gap without."], "caution": "Some of these results are doubtful; see the notes after them.", "structure": {"cell": {"a": 6.613, "b": 7.668, "c": 9.942, "alpha": 79.01, "beta": 89.57, "gamma": 89.87}, "sites": [["Bi", "2i", 0.0679, 0.0488, 0.3169], ["Bi", "2i", 0.1096, 0.5459, 0.3317], ["Bi", "2i", 0.2491, 0.8732, 0.023], ["Bi", "2i", 0.2644, 0.3749, 0.0196], ["Ta", "2i", 0.4105, 0.2024, 0.6906], ["Ta", "2i", 0.4155, 0.703, 0.6865], ["O", "2i", 0.0408, 0.0875, 0.1049], ["O", "2i", 0.0947, 0.6131, 0.118], ["O", "2i", 0.1316, 0.2576, 0.651], ["O", "2i", 0.1315, 0.6565, 0.673], ["O", "2i", 0.2832, 0.2691, 0.2623], ["O", "2i", 0.2862, 0.8542, 0.2629], ["O", "2i", 0.3428, 0.9464, 0.713], ["O", "2i", 0.3884, 0.1754, 0.8947], ["O", "2i", 0.4123, 0.6335, 0.9014], ["O", "2i", 0.4821, 0.4537, 0.685], ["O", "2i", 0.4941, 0.7823, 0.4998]], "relaxed_in": "r²SCAN", "starting_structure": "a calculated one from the Materials Project"}, "values": {"conductivity_W_per_m_K": null}, "ground_state": {"method": "r²SCAN", "program": "dft", "energy_above_hull_meV_per_atom": 0, "magnetic_order": "none"}, "notes_on_the_results": {"notes": ["The conductivity isn't settled, since at 600 K the calculated widths of its phonons are on average 13.9% of their frequencies, and we trust this perturbation theory only up to 8%. The fitted force constants give no imaginary phonon.", "The solution itself came to 1.32 W/(m K), as a mean over directions. That and the figures below may be far off, and count as no values. In our tests, crystals that were too anharmonic mostly came out at 0.4 to 0.9 times their measured conductivities, but CuI at 4 times. The force constants were fitted to the forces in 142 randomly displaced supercells, with Born charges found by perturbation theory with r²SCAN.", "By direction, the solution came to 1.23 W/(m K) along a, 1.57 along b and 1.19 along c, and its principal values are 1.09, 1.30 and 1.58. The lowest lies 38° from c.", "The heat capacity is 2.69 MJ/(m³ K). In displacements as large as classical thermal motion's, the cubic forces are 21% of the harmonic ones. The strongest bonds set that figure, which says little of a loosely held atom. Over all the modes, most of which carry little heat, the phonons' widths are on average 13.9% of their frequencies. Four-phonon collisions make 24% of the scattering of those that carry the heat.", "Half of the heat is carried by phonons below 40 cm⁻¹, and nine tenths below 434, in a spectrum that reaches 899. Half is carried by free paths of over 3.0 nm, in modes that hold 0.76% of the heat capacity. Half is carried by phonons that are faster than 1.8 km/s, and half by those that live longer than 1.9 ps. These medians follow whichever modes still carry the heat, so more scattering can raise them.", "By frequency, in steps of 100 cm⁻¹ from zero, the shares of the heat are 69, 9, 6, 4, 2, 3 and 2%, with 4% above 700. By branch, counted from the lowest at each wavevector, the first 6 carry 24, 19, 13, 1, 0 and 0%, and the other 96 together 44%.", "These are the 8 modes with the largest shares of the heat on this mesh of 175 wavevectors, each with its number of equivalent wavevectors, its frequency, speed and lifetime, and their joint share: branch 1 at q = (1/7, 0, 0), ×2, 14 cm⁻¹, 2.2 km/s, 16 ps, 3.7%; branch 3 at q = (1/7, 0, 0), ×2, 29 cm⁻¹, 3.7 km/s, 5.0 ps, 3.1%; branch 1 at q = (0, 1/5, 0), ×2, 18 cm⁻¹, 2.1 km/s, 11 ps, 3.1%; branch 2 at q = (1/7, 0, 0), ×2, 19 cm⁻¹, 2.4 km/s, 9.6 ps, 2.5%; branch 3 at q = (0, 0, 1/5), ×2, 25 cm⁻¹, 3.5 km/s, 4.7 ps, 2.5%; branch 2 at q = (0, 0, 1/5), ×2, 12 cm⁻¹, 1.6 km/s, 21 ps, 2.3%; branch 1 at q = (0, 0, 1/5), ×2, 11 cm⁻¹, 1.4 km/s, 22 ps, 2.0%; branch 3 at q = (0, 1/5, 0), ×2, 41 cm⁻¹, 3.4 km/s, 2.6 ps, 1.8%. The modes nearest Γ also stand for the longer waves that the mesh misses, so their shares, and those of the lowest frequencies, depend on the mesh. The four-phonon rates are sampled at random, so the lifetime and share of a mode that is scattered mostly that way can be far off.", "It would be 9% higher without four-phonon scattering, the same with one isotope of each element, and the same by relaxation times, which treat every collision as resisting the flow. Tunnelling between modes gives 74% of it, or 0.98 W/(m K), which is left out of the shares of the heat above. Our own correction for the longest sound waves, which phono3py's mesh samples poorly, gives 4% of the conductivity. In grains of 100 nm, whose walls scatter every phonon, it is 1.29 W/(m K), or 98% as much. Of the heat in those grains, tunnelling aside, half is carried below 44 cm⁻¹ and nine tenths below 486, and the lowest three branches carry 51%. With the bulk crystal's tunnelling, the conductivity within such a grain is 1.19 W/(m K) along a, 1.55 along b and 1.16 along c. Tunnelling isn't calculated again for the mean values without four-phonon scattering, with one isotope of each element and in grains, but is held at 0.98 W/(m K).", "By the fitted force constants, the lowest optical mode at Γ is 46 cm⁻¹, with 77% of its kinetic energy on Bi (43% on Bi1 and 24% on Bi2) and 19% on Ta; and the lowest mode of the waves that double the cell, at q = (0, 0, 1/2), is 19 cm⁻¹, with 69% of its kinetic energy on Bi (20% on Bi1 and 16% on Bi2) and 22% on Ta (12% on Ta1 and 10% on Ta2). Under 40 cm⁻¹ the fit can be off by tens of cm⁻¹, and can hide a weak instability.", "At 600 K its phonons are strongly damped. Heat then also shifts their frequencies, which is left out, and can change the value by a third or more.", "A separate calculation of its harmonic spectrum, by frozen waves, found no imaginary mode at its own wavevectors.", "The remaining notes are on the crystal's structure and ground state.", "The ground state's band edges weren't searched for again with spin–orbit coupling, so its gap with that may be too wide.", "Without spin–orbit coupling, a wide gap in r²SCAN of an oxide of Bi is typically within about 10% of the measured edge of absorption."]}, "run_times": {"this_property": ["Drawing of randomly displaced supercells: 8 s on 4 vCPUs (AMD EPYC).", "r²SCAN single point, 146 runs: from 13 s (102 atoms, 2 k-points) to 1.8 min (170 atoms, 2 k-points) on 16 vCPUs, summing to 80 min.", "r²SCAN DFPT permittivity and Born charges with their ground state (34 atoms, 18 k-points, further k-points of its own for the field's response): 47 s on 16 vCPUs (AMD EPYC).", "phono3py and FourPhonon, phonon Boltzmann transport with three-phonon scattering and randomly sampled four-phonon processes, after a fit of force constants to given forces (34 atoms, 175 three-phonon q-points): 24 min on 32 vCPUs (AMD EPYC).", "Together these used 34 vCPU-hours."]}}